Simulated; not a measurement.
{"step": "SiCl(CH3)3* → SiCl(CH3)2* + CH3*", "face": "Ni(111)", "about": "Part of a network of reactions for the thermal atomic layer deposition of Ni on itself. The slab was cut from the crystal at rev-vdW-DF2's lattice (a = 3.497 Å), and is 6.1 Å thick, with its lowest 50% of atoms held. It's a magnet in rev-vdW-DF2, with up to 0.7 μB on an atom, and the learned potentials that proposed its structures take no spin. In rev-vdW-DF2's tests of this slab with Cl, CO and an adatom, a finer k-mesh than the energies' moved an energy of adsorption by up to 0.01 eV (0.8%), a wider cell (where the site was the same) by 0.007 eV (0.4%), and more held layers by 0.01 eV (0.6%), where the percentages are of those energies' mean size. r²SCAN+rVV10 makes the clean slab a stronger magnet than rev-vdW-DF2 does (0.81 μB an atom against 0.65), and can stand apart on it: counted from CH₄ and H₂, it puts a C atom 0.48 eV higher, against at most 0.13 on the pure metals without spin.", "method": "Plane-wave PAW DFT in our DFT code. rev-vdW-DF2 made the structures and vibrations, from starts that learned potentials proposed, and r²SCAN+rVV10, optB88-vdW and RPBE are single points on those structures. optB88-vdW is close kin to rev-vdW-DF2, so their agreement shows little, and RPBE has no dispersion, so it binds large fragments too weakly. A star marks what is adsorbed. Each fragment is alone in its cell on a clean face, where a film that grows is crowded and rough. Energies are electronic, with no zero-point energy unless they say so. The slab is Ni64, with its lowest 32 atoms held, in a cell of 0.85 nm² by 25 Å, with a dipole correction. Its k-mesh is 2×2 shifted for structures and 3×3 shifted for energies, which are extrapolated from a Gaussian smearing of 0.2 eV. Each energy had a search for lower electronic states. rev-vdW-DF2's also tested for a magnet, and the other methods have spin only where it found one. Wavenumbers are with the slab held still, so by the reduced mass the stretch of a bond to one of its atoms is too low, by up to about half where that atom is much the lighter. Reactants and products are each at their lowest found, and apart, from runs that aren't among those timed here. For a metal complex that any cycle doses, a whole silane, H2, O2, O3 and N2O, that is only among the forms in which it lands from the gas. Free molecules and solids were relaxed in rev-vdW-DF2 too, in cells and meshes of their own, and each method has one cutoff for them and the slab. Atoms count as bonded within 1.22 times the sum of their covalent radii plus 0.1 Å, and hollows of different stacking aren't told apart.", "search": "The learned potential PET-MAD began 36 scans and 80 guesses with the bonds half made, and refined the lowest, which it also tried at 24 other places. Another learned potential climbed from 32 copies of the lowest tops. DFT tried 3 of the lowest paths, and a lower one may exist. Moves between sites and conformers are taken to be faster than the step. One calculator jumped between all these structures, which is the likely cause of any warning on its trajectory's energy.", "known_errors": ["Against 15 barriers of small molecules on Ru, Rh, Ir and NiAl, derived from measurements (three are those of functionals that match molecular beams, one of them RPBE), the mean absolute error was 0.41 eV (46% of the mean size) in rev-vdW-DF2, 0.50 (55%) in r²SCAN+rVV10, 0.35 (39%) in optB88-vdW and 0.16 (18%) in RPBE. On average rev-vdW-DF2 put the 7 from the gas 0.56 eV (77%) too low, the 5 splittings on the surface 0.29 eV (31%) too low and the 3 recombinations 0.28 eV (22%) too high. In rev-vdW-DF2, 29 differences between them of over 0.2 eV (0.87 on average) were 58% off, and 86% had the right sign. So rev-vdW-DF2 missed our pass mark (0.2 eV and 25%, with differences under 50% off and 85% right in sign). RPBE met it. Trends between faces are barely tested. No measured case had a halogen, a precursor or a large ligand, or was on Mo or a silicide.", "A random 162 steps were searched again on PET-MAD alone, about three times as hard and from another seed. In rev-vdW-DF2 its top was over 0.1 eV lower (about 14% of a typical barrier) in 24, and that much higher in 11. Only 10 of the lower ones were converged saddles that lead to the products, and those were at most 0.5 eV lower.", "As a test of the program alone, VASP made r²SCAN+rVV10 single points on the same structures for 1099 steps of smaller fragments without spin. Its barriers differed from our DFT code's by a mean 0.004 eV (0.6% of their mean size), and by at most 0.03."], "outcome": "The top is a saddle that was converged on DFT's forces, with a negative curvature along its mode. DFT relaxations from its two sides gave the structures before and after it. Those could stop at 0.05 eV/Å, so either may be a shelf and no true minimum.", "top_above_the_reactants_eV": {"rev-vdW-DF2": 1.44, "r²SCAN+rVV10": 1.46, "optB88-vdW": 1.55, "RPBE": 1.89, "range": "0.45 eV, 28% of their mean size (0.11 eV without RPBE)"}, "top_above_the_free_molecule_eV": {"rev-vdW-DF2": 0.87, "r²SCAN+rVV10": 0.77, "optB88-vdW": 0.87, "RPBE": 2.23, "range": "1.46 eV, 123% of their mean size (0.10 eV without RPBE)", "signs": "agree"}, "reaction_energy_eV": {"rev-vdW-DF2": -0.54, "r²SCAN+rVV10": -0.65, "optB88-vdW": -0.38, "RPBE": 0.09, "range": "0.74 eV, 178% of their mean size (0.27 eV without RPBE)", "signs": "differ, but only by RPBE's"}, "rates": {"about": "By transition-state theory, at kT/h over the highest in free energy of the top and the two sides, with no tunnelling, diffusion or count of equivalent paths. Where two fragments meet, a constant is per site, and is to be multiplied by both coverages. The adsorbate's atoms vibrate harmonically on a rigid slab, with imaginary modes and those under 50 cm⁻¹ raised to that, which understates the entropy of what is loosely bound.", "°C": [200, 300, 400], "forward": {"rev-vdW-DF2_zero_point_change_to_the_top_eV": -0.09, "rev-vdW-DF2_prefactor_over_the_top_at_300_°C_per_s": "2.2e+11", "log10_rate_constant_per_s": {"rev-vdW-DF2": [-3.0, -0.5, 1.2], "r²SCAN+rVV10": [-3.3, -0.7, 1.0], "optB88-vdW": [-4.3, -1.6, 0.4], "RPBE": [-7.8, -4.5, -2.2], "range": [4.8, 4.0, 3.4], "range_without_RPBE": [1.3, 1.1, 0.8]}}, "backward": {"rev-vdW-DF2_zero_point_change_to_the_top_eV": -0.01, "rev-vdW-DF2_prefactor_over_the_top_at_300_°C_per_s": "2.6e+12", "log10_rate_constant_per_s": {"rev-vdW-DF2": [-8.6, -4.9, -2.4], "r²SCAN+rVV10": [-10.1, -6.2, -3.4], "optB88-vdW": [-8.1, -4.6, -2.1], "RPBE": [-6.7, -3.4, -1.0], "range": [3.4, 2.8, 2.4], "range_without_RPBE": [2.0, 1.6, 1.3]}}, "from_the_gas": {"about": "Of an ideal gas that is trapped at every collision, and then either leaves or takes this step, on 15 sites a nm².", "collisions_per_site_and_s_at_10_Pa": [7700.0, 7000.0, 6500.0], "log10_chance_per_collision": {"rev-vdW-DF2": [-13.4, -11.8, -10.6], "r²SCAN+rVV10": [-12.3, -10.9, -9.8], "optB88-vdW": [-13.4, -11.8, -10.6], "RPBE": [-28.0, -23.8, -20.8], "range": [15.7, 12.9, 11.0], "range_without_RPBE": [1.1, 0.9, 0.8]}}}, "in_rev-vdW-DF2": {"apart": {"SiCl(CH3)3*": "Cl to 1 Ni", "CH3*": "C to 3 Ni", "SiCl(CH3)2*": "Si to 1 Ni; Cl to 1 Ni"}, "along_the_path": {"before": {"eV_against_the_top_on_the_structures_mesh": -1.25, "parting_C1–Si5_Å": 1.87, "bonded": "no bond to the slab"}, "top": {"eV_against_the_top_on_the_structures_mesh": 0.0, "parting_C1–Si5_Å": 2.08, "bonded": "C to 1 Ni; H to 1 Ni; Si to 1 Ni"}, "after": {"eV_against_the_top_on_the_structures_mesh": -1.93, "parting_C1–Si5_Å": 4.66, "bonded": "C to 3 Ni; Si to 3 Ni; Cl to 1 Ni"}}, "at_the_top": {"bonds_to_the_slab_Å": {"C1–Ni(s)": [2.1], "H2–Ni(s)": [1.76], "Si5–Ni(s)": [2.47]}, "own_bonds_Å": {"C1–H2": 1.16, "C1–Si5": 2.08, "Si5–C6": 1.88, "Si5–C10": 1.89, "Si5–Cl14": 2.15}, "bader_charge_e": -0.05, "bader_charges_e": {"C1": -0.63, "Si5": 2.48, "C6": -0.73, "C10": -0.71, "Cl14": -0.74}, "work_function_eV": {"clean": 5.33, "with_it": 5.11}, "d_band_centre_of_the_bonded_atoms_when_clean_eV": -1.46, "moment_of_the_cell_μB": {"clean": 41.45, "with_it": 40.8}, "largest_move_of_a_slab_atom_Å": 0.39, "wavenumbers_cm-1": "176i 32 38 65 98 116 140 179 223 233 253 268 305 330 406 428 568 641 667 703 727 766 775 823 1143 1215 1243 1306 1329 1383 1386 1394 1424 2233 2681 2895 2903 2926 2979 3014 3019 3020", "structure_Å": "C1 0.00 0.00 2.12; H2 0.74 0.66 1.52; H3 0.17 0.57 3.06; H4 0.38 -1.01 2.32; Si5 -1.98 0.25 2.72; C6 -2.11 2.06 3.21; H7 -1.14 2.57 3.22; H8 -2.77 2.61 2.52; H9 -2.54 2.12 4.22; C10 -3.73 -0.46 2.65; H11 -3.75 -1.56 2.58; H12 -4.41 -0.03 1.87; H13 -4.19 -0.17 3.61; Cl14 -1.47 -0.81 4.52; Ni(s) -1.19 0.03 0.39; Ni(s) 1.31 0.01 -0.02"}}, "notes": ["SiCl(CH3)3* is taken as it lands from the gas, with no full bond from its Si to the slab. A form with one may be much lower, and may be the one in which it lands on another face.", "In RPBE the reactant lies above the free molecule at this structure, so that method's rates here mean little."], "run_times": ["a search for a fragment's poses with the learned potential PET-MAD (78 atoms): 1,531 s on 16 vCPUs (Intel Xeon).", "a search for a step's saddles with the learned potential PET-MAD (78 atoms): 4,258 s on 16 vCPUs (AMD EPYC).", "rev-vdW-DF2 search for a saddle and its ends in our DFT code, with the learned potential PET-MAD choosing the steps, 3 runs (78 atoms): 1,046 to 12,056 s each on 16 vCPUs (AMD EPYC).", "rev-vdW-DF2 relaxation of a slab in our DFT code (64 atoms): 78 s on 16 vCPUs (AMD EPYC).", "rev-vdW-DF2 single point on a slab in our DFT code, with a search for lower electronic states, 3 runs (64 to 78 atoms): 123 to 237 s each on 16 vCPUs (AMD EPYC).", "r²SCAN+rVV10 single point on a slab in our DFT code, with a search for lower electronic states, 2 runs (64 to 78 atoms): 491 to 859 s each on 16 vCPUs (AMD EPYC).", "optB88-vdW single point on a slab in our DFT code, with a search for lower electronic states, 2 runs (64 to 78 atoms): 202 to 463 s each on 16 vCPUs (AMD EPYC, Intel Xeon).", "RPBE single point on a slab in our DFT code, with a search for lower electronic states, 2 runs (64 to 78 atoms): 187 to 301 s each on 16 vCPUs (Intel Xeon).", "searches for saddles and their ends with a learned potential, and not DFT (78 atoms): 21 s on one shared H100.", "rev-vdW-DF2 relaxation of a held top in our DFT code, with the learned potential PET-MAD choosing the steps, 2 runs (78 atoms): 105 to 405 s each on 16 vCPUs (AMD EPYC).", "rev-vdW-DF2 force constants of an adsorbate by finite differences in our DFT code, 3 runs (78 atoms): 442 to 1,210 s each on 16 vCPUs (AMD EPYC, Intel Xeon)."]}